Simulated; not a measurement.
{"formula": "Rh2IrZn8", "space_group": "Immm", "property": "electric field gradients and quadrupole couplings", "method": {"name": "r²SCAN", "program": "dft", "known_error": "These runs use's own PAW data, which differ from the ground state's."}, "notes": ["The gradients are for atoms at rest. Vzz is the tensor's principal value of largest size. A coupling is the size of eQVzz/h, for the isotope's tabulated quadrupole moment Q (Stone, IAEA, INDC(NDS)-0833, 2021). A site's number counts its element's sites in the structure's order.", "Spin–orbit coupling is left out, which can move the gradients at and beside Ir. In our tests it moved some heavy elements' by next to nothing, and Bi's in Bi₂Se₃ by over half."], "caution": "Some of these results are doubtful; see the notes after them.", "values": {"sites": {"Rh": {"Vzz_1e21_V_per_m2": 6.88, "asymmetry": 0.8}, "Ir": {"Vzz_1e21_V_per_m2": 11.6, "asymmetry": 0.21, "Vzz_axis": "along a", "isotope": "191Ir", "quadrupole_coupling_size_MHz": 228, "highest_NQR_line_MHz": 115}, "Zn1": {"Vzz_1e21_V_per_m2": 3.14, "asymmetry": 0.88, "isotope": "67Zn", "quadrupole_coupling_size_MHz": 9.25, "highest_NQR_line_MHz": 2.5}, "Zn2": {"Vzz_1e21_V_per_m2": 8.29, "asymmetry": 0.54, "isotope": "67Zn", "quadrupole_coupling_size_MHz": 24.5, "highest_NQR_line_MHz": 6.98}, "Zn3": {"Vzz_1e21_V_per_m2": -5.85, "asymmetry": 0.72, "isotope": "67Zn", "quadrupole_coupling_size_MHz": 17.3, "highest_NQR_line_MHz": 4.78}}}, "structure": {"cell": {"a": 4.104, "b": 6.695, "c": 11.207}, "sites": [["Rh", "4i", 0, 0, 0.2863], ["Ir", "2a", 0, 0, 0], ["Zn", "4h", 0, 0.1872, 0.5], ["Zn", "4j", 0.5, 0, 0.1448], ["Zn", "8l", 0, 0.3004, 0.1438]], "relaxed_in": "r²SCAN", "starting_structure": "a calculated one from the Alexandria database"}, "ground_state": {"method": "r²SCAN", "program": "dft", "energy_above_hull_meV_per_atom": 53, "magnetic_order": "none"}, "notes_on_the_results": {"notes": ["By Löwdin's projections in the DFT code, Ir's d orbitals hold 8.60 electrons, and dxy + dx²−y² − (dxz + dyz)/2 − dz² is −0.05, with z along the axis of Vzz. These counts move charge from anions to cations, so they compare only between sites with like neighbours, and to about 0.03 electron. A positive imbalance makes Vzz more positive, but uneven p orbitals, which aren't counted, often outweigh it.", "The gradient at Ir is less sure than the known error says.", "At Rh, Zn1, Zn2 and Zn3, a coarser mesh of k-points may change the gradient by up to a quarter, or by 0.04 × 10²¹ V/m² where it is small.", "Where the asymmetry is near 1, Vzz's sign and axis say little."]}, "run_times": {"this_property": ["r²SCAN single point with electric field gradients (11 atoms, 1,296 k-points): 54 s on 4 vCPUs (Intel Xeon).", "r²SCAN single point with electric field gradients on a coarser k-mesh as a check (11 atoms, 648 k-points): 34 s on 4 vCPUs (Intel Xeon).", "r²SCAN single point (11 atoms, 648 k-points): 40 s on 4 vCPUs (AMD EPYC).", "Together these used 8.5 vCPU-minutes."]}}